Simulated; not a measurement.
{"formula": "BaBi2O4", "space_group": "C2/m", "property": "surface energy and band edges", "of": {"face": "(1 0 0)", "termination": "Bi, with O at 0.27 Å beneath it as cut"}, "method": {"name": "r²SCAN+rVV10 on a slab, with HSE06 for the band edges that are marked so", "program": "dft", "known_error": "In our tests on ten faces, ionisation energies were on average 0.4 eV off in HSE06 and 0.8 in r²SCAN, and up to 1.1 and 1.7 too low (MgO), and seven faces' affinities 0.3 and 0.4 eV off on average, and up to 0.9 and 1.2; the surface energy is untested."}, "notes": ["Layers, chains or molecules can stay where the learned potential left them, with forces under the limit, so the outer atoms' moves are unsure.", "The cut breaks no bond between nearest neighbours.", "The slab is bare and stoichiometric. A learned potential (PET-OMat) chose its cut and starting positions, from which r²SCAN+rVV10 relaxed it, with its middle held. A reconstruction may have been missed.", "The remaining notes are on the crystal's structure and ground state.", "Without spin–orbit coupling, a wide gap in r²SCAN+rVV10 of an oxide of Bi is typically within about 10% of the measured edge of absorption.", "With spin–orbit coupling a gap in r²SCAN+rVV10 is usually too narrow, so it needn't be nearer the real one than the gap without."], "caution": "The crystal's structure or ground state is in some doubt; see the notes after the results.", "values": {"surface_energy_J_per_m2": 0.18, "cleavage_energy_meV_per_A2": 23.0, "ionisation_energy_eV": 4.87, "electron_affinity_eV": 1.81, "ionisation_energy_hse06_eV": 5.27, "electron_affinity_hse06_eV": 1.55, "gap_at_face_eV": 3.05, "tensile_surface_stress_averaged_over_directions_N_per_m": 0.1, "outer_atoms_move_out_from_slab_middle_A": {"Bi": 0.01}}, "structure": {"cell": {"a": 19.614, "b": 4.425, "c": 6.076, "beta": 91.65}, "sites": [["Ba", "4i", 0.232, 0, 0.2672], ["Bi", "4i", 0.0993, 0, 0.8142], ["Bi", "4i", 0.4296, 0, 0.736], ["O", "4i", 0.0843, 0, 0.165], ["O", "4i", 0.2022, 0, 0.8403], ["O", "4i", 0.3367, 0, 0.5785], ["O", "4i", 0.4033, 0, 0.0739]], "relaxed_in": "r²SCAN+rVV10", "starting_structure": "a calculated one, made by putting other elements into a structure from the Materials Project or the Crystallography Open Database and relaxing it with the learned potential PET-OMat", "slab": {"atoms": 42, "thickness_A": 29.4, "surface_cell": {"a": 4.43, "b": 6.08, "gamma": 90.0}}}, "ground_state": {"method": "r²SCAN+rVV10", "program": "dft", "energy_above_hull_meV_per_atom": 0, "magnetic_order": "none"}, "notes_on_the_results": {"notes": ["The values leave out spin–orbit coupling, which takes the crystal's gap from 3.05 to 2.89 eV, and can move both band edges.", "The remaining notes are on the crystal's structure and ground state.", "The crystal's relaxation moved far from the starting structure."]}, "run_times": {"this_property": ["The learned potential PET-OMat, first guess at the structure, which DFT may not use (14 atoms): 12 s on 4 vCPUs (AMD EPYC).", "The learned potential PET-OMat, screening and relaxations of candidate slabs, 3 runs (at most 128 atoms): from 63 s (1 face) to 3.5 min (14 faces) on 16 vCPUs, summing to 6.2 min.", "r²SCAN+rVV10 relaxation in a fixed cell, 6 runs (cell with vacuum): from 15 s (42 atoms, 12 k-points, 2 steps) to 45 s (42 atoms, 8 k-points, 9 steps) on 16 vCPUs, summing to 3.0 min.", "r²SCAN+rVV10 single point, 7 runs (cell with vacuum): from 8 s (28 atoms, 10 k-points) to 25 s (56 atoms, 10 k-points) on 16 vCPUs (AMD EPYC), summing to 1.8 min.", "r²SCAN+rVV10 single point, 5 runs: from 12 s (14 atoms, 40 k-points) to 26 s (28 atoms, 9 k-points, cell with vacuum) on 4 vCPUs (AMD EPYC), summing to 82 s.", "r²SCAN+rVV10 single point with band energies, 3 runs (cell with vacuum): from 35 s (42 atoms, 10 k-points, bands at 24 k-points) to 43 s (56 atoms, 10 k-points, bands at 24 k-points) on 16 vCPUs (AMD EPYC), summing to 1.9 min.", "r²SCAN+rVV10 single point with band energies, 2 runs (14 atoms, bands at 1 k-point): 8 s (25 k-points) and 8 s (35 k-points) on 4 vCPUs (AMD EPYC).", "HSE06 single point with band energies (14 atoms, 25 k-points, bands at 6 k-points): 21 s on 16 vCPUs (AMD EPYC).", "HSE06 single point, 3 runs (cell with vacuum): from 4.9 min (28 atoms, 6 k-points) to 32 min (42 atoms, 9 k-points) on 16 vCPUs (AMD EPYC), summing to 43 min.", "Together these used 15 vCPU-hours.", "These runs were for 3 cuts of its faces together."]}}